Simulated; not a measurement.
{"formula": "Ba2CaCrO6", "space_group": "Fm-3m", "property": "band gap under pressure", "method": {"name": "r²SCAN, from cells of slightly less and more volume with the shape and atoms relaxed, at 0 K", "program": "dft", "known_error": "In our tests of r²SCAN on nine mostly stiff crystals without moments, the gap's dE/d ln V was on average 1.0 eV from the measured one and its dE/dP 7 meV per GPa, though a soft crystal's error per GPa can be many times that."}, "caution": "Some of these results are doubtful; see the notes after them.", "values": {"gap_slope_with_pressure_meV_per_GPa": 7.3, "gap_slope_with_log_volume_eV": -0.91, "least_direct_gap_slope_with_log_volume_eV": -0.95, "hydrostatic_bulk_modulus_GPa": 126}, "structure": {"cell": {"a": 8.208}, "sites": [["Ba", "8c", 0.25, 0.25, 0.25], ["Ca", "4a", 0, 0, 0], ["Cr", "4b", 0.5, 0.5, 0.5], ["O", "24e", 0.2768, 0, 0]], "relaxed_in": "r²SCAN", "starting_structure": "a calculated one from the Open Quantum Materials Database"}, "ground_state": {"method": "r²SCAN", "program": "dft", "energy_above_hull_meV_per_atom": 98, "band_gap_eV": 0.72, "magnetic_order": "none"}, "notes_on_the_results": {"notes": ["With 2% less and more volume (steps of 0.02 in ln V), and the shape and atoms relaxed, the pressure changes by +2.63 and −2.39 GPa, which is a bulk modulus of 126 GPa.", "The r²SCAN gap changes by +19 meV when squeezed and by −18 meV when stretched, so dE/d ln V is −0.91 eV and dE/dP is 7.3 meV per GPa.", "The least direct gap changes by +20 meV when squeezed and by −19 meV when stretched, so its dE/d ln V is −0.95 eV and its dE/dP is 7.6 meV per GPa.", "A slope of under 1 eV in the volume is within the method's error, so even its sign is unsure.", "The remaining notes are on the crystal's structure and ground state.", "At its size, the gap in r²SCAN is typically 20 to 40% too narrow, by our tests, and can be under half the real one."]}, "run_times": {"this_property": ["r²SCAN relaxation in a fixed cell, 3 runs (10 atoms, 7×7×7 k-mesh): from 12 s (1 step) to 17 s (3 steps) on 4 vCPUs (Intel Xeon), summing to 45 s.", "r²SCAN single point with band energies, 3 runs (10 atoms, 6×6×6 k-mesh, bands at 23 k-points): 14 s each on 4 vCPUs (Intel Xeon), summing to 42 s.", "Together these used 5.8 vCPU-minutes."]}}